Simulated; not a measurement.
{"material": "amorphous Ta₅₆Zr₄₄ oxide", "family": "optical oxide films and glasses", "design": {"base": "Ta", "second": "Zr", "second_percent": 44, "third": null, "third_percent": 0, "fourth": null, "fourth_percent": 0}, "nominal_atomic_percent": {"O": 69.51, "Ta": 17.07, "Zr": 13.41}, "method": "One cell of this glass, which learned potentials quenched from the melt and DFT then relaxed. One cell's values scatter about the glass's. Springs kept the hot anions from pairing. So fast a quench leaves more disorder than a real glass has, and the composition may really crystallise or unmix. VASP then calculated the cells in r²SCAN+rVV10 at one k-point, without spin. A cell counts as relaxed if no force is over 0.15 eV/Å. A learned potential proposes how the ions follow a strain or a field, and directions in which it slides are pinned. That can leave one cell's modulus a fifth too high. The moduli are Voigt's averages, an upper bound. Neighbours are counted within 1.32 times the cation's usual distance to its three nearest anions, and their means are over the cations. The mean bond length averages each kind of bond's median. The formation energy is from the elements' crystals and molecules, whose runs had their own cutoff and k-meshes, with no correction. The electrons' responses are plain r²SCAN's. The spectrum is of independent electrons on a finer mesh, with the empty bands raised by HSE06's shift. Tauc's line is fitted where α is 30,000 to 200,000 per cm, and no gap is given where it ends well below the cells' lowest transitions. The index is at 633 nm, from ε∞ in a finite field, with that spectrum's dispersion.", "check_against_measurements": {"summary": "Against measurements on dense films and bulk glasses of oxides and oxynitrides, this method's mean error, and its root-mean-square error in a change, were: density 1% low and 5% (45 cases); Young's modulus 18% low and 21% (29 cases); index 1% high and 3% (34 cases); dielectric constant κ 3% low and 37% (76 cases); Tauc gap 13% low and 23% (31 cases, and 1 with no value). Over amorphous materials of all sorts, they were 1% high and 2% for 50 bond lengths, and 1% high and 13% for 53 coordination numbers. No formation energy or thermal conductivity was compared.", "properties": {"density": {"bar": "met", "least_change_taken_as_resolved": "12%"}, "Young's modulus": {"bar": "missed, with an error in a change of 21% (23% among films), against a bar of 11% and 64% for predicting no change", "least_change_taken_as_resolved": "26%"}, "refractive index": {"bar": "missed, with an error in a change of 4.1% among films, against a bar of 3.5% and 19% for predicting no change", "least_change_taken_as_resolved": "7%"}, "dielectric constant κ": {"bar": "missed, with an error in a change of 37% (45% among films), against a bar of 15% and 90% for predicting no change", "least_change_taken_as_resolved": "57%"}, "Tauc gap": {"bar": "missed, with an error in a change of 23%, against a bar of 9% and 39% for predicting no change", "least_change_taken_as_resolved": "26%"}, "mean bond length": {"bar": "missed, with an error in a change of 2.7% among films, against a bar of 2% and 22% for predicting no change", "least_change_taken_as_resolved": "4%"}, "mean coordination number": {"bar": "missed, with an error in a change of 13% (15% among films), against a bar of 10% and 69% for predicting no change", "least_change_taken_as_resolved": "17%"}}}, "known_limit": "In the comparison with measurements, five of nine films with much La or Zr had a calculated κ of 1.6 to 1.8 times the measured one, though two of LaLuO₃ had a third too little. So a rise in κ that comes from adding either may not be real.", "atoms_in_the_cell": {"O": 68, "Ta": 16, "Zr": 14}, "density_g_per_cm3": 6.895, "youngs_modulus_gpa": 90.268, "mean_coordination": 6.1, "mean_bond_length_angstrom": 2.047, "formation_energy_ev_per_atom": -3.291, "bulk_modulus_gpa": 84.52, "shear_modulus_gpa": 34.141, "failures": [], "structure_from_the_learned_potential": {"cubic_cell_side_angstrom": 10.944, "positions_angstrom": {"O": [[1.613, 8.489, 5.048], [10.258, 8.997, 4.236], [10.341, 2.568, 6.063], [5.523, 0.825, 2.028], [10.576, 0.43, 1.585], [10.855, 5.705, 2.011], [10.121, 8.233, 1.332], [5.438, 2.036, 10.47], [0.883, 6.368, 10.573], [8.244, 10.236, 0.667], [8.153, 10.262, 7.914], [3.589, 1.368, 8.313], [9.132, 7.766, 6.394], [9.418, 4.798, 0.137], [2.644, 4.744, 2.248], [1.103, 10.055, 10.74], [9.98, 9.742, 9.526], [6.999, 7.671, 1.062], [0.831, 4.02, 9.698], [3.258, 5.623, 9.133], [8.67, 10.919, 5.249], [5.899, 10.062, 10.304], [2.4, 7.166, 3.09], [10.37, 5.248, 7.268], [4.996, 4.252, 7.584], [3.076, 8.103, 10.921], [1.669, 2.814, 3.855], [6.912, 7.495, 8.117], [6.049, 4.217, 4.165], [4.449, 3.052, 2.431], [8.88, 6.988, 9.94], [4.726, 6.668, 7.188], [10.893, 0.658, 4.177], [5.808, 0.692, 5.22], [1.614, 9.33, 2.333], [4.006, 2.308, 4.892], [0.865, 1.332, 9.126], [6.696, 1.44, 8.415], [2.031, 6.609, 7.167], [7.392, 9.457, 3.205], [7.897, 2.143, 6.204], [0.136, 6.264, 4.721], [3.224, 5.039, 5.251], [7.001, 6.972, 5.038], [4.688, 7.591, 4.189], [8.128, 2.315, 0.435], [10.16, 2.724, 3.28], [7.876, 4.951, 2.2], [2.243, 3.549, 7.445], [1.719, 0.319, 6.673], [4.257, 9.417, 2.142], [7.001, 9.341, 5.846], [7.823, 2.142, 3.39], [8.783, 4.402, 4.919], [10.938, 9.516, 6.843], [2.478, 1.079, 1.822], [6.611, 4.829, 9.779], [2.977, 2.985, 10.821], [7.528, 4.971, 7.065], [2.425, 9.16, 8.492], [8.718, 7.047, 3.318], [10.925, 7.431, 8.48], [2.508, 10.794, 4.342], [3.686, 0.195, 10.761], [0.36, 2.95, 1.212], [5.317, 10.561, 7.465], [8.986, 3.432, 8.671], [4.008, 9.483, 5.587]], "Ta": [[8.369, 8.6, 4.544], [3.262, 8.717, 3.743], [0.855, 10.262, 5.238], [7.484, 5.393, 4.075], [2.096, 2.671, 9.122], [10.048, 9.913, 0.491], [4.151, 1.777, 0.999], [0.779, 1.614, 2.562], [3.325, 5.114, 7.222], [7.185, 0.282, 6.672], [5.15, 0.432, 9.234], [6.236, 5.685, 8.138], [9.187, 3.865, 6.83], [3.182, 3.838, 3.835], [9.211, 1.736, 4.711], [2.693, 9.669, 0.813]], "Zr": [[2.141, 7.283, 9.22], [9.156, 3.422, 1.649], [10.316, 5.564, 9.364], [0.888, 10.323, 8.541], [1.282, 4.75, 0.836], [5.427, 8.116, 5.985], [5.841, 2.057, 3.73], [6.456, 9.531, 1.37], [3.752, 0.544, 6.066], [8.794, 8.375, 8.294], [7.288, 2.927, 9.749], [8.698, 6.649, 1.088], [0.268, 7.301, 6.344], [0.397, 7.37, 3.121]]}}, "structure_relaxed_by_dft": {"cubic_cell_side_angstrom": 10.82, "positions_angstrom": {"O": [[1.38, 8.201, 4.93], [9.968, 9.158, 4.051], [10.118, 2.793, 6.066], [5.16, 0.545, 1.983], [10.491, 0.255, 1.558], [0.555, 5.238, 2.205], [10.269, 7.695, 1.361], [5.27, 1.917, 10.452], [1.398, 6.229, 10.483], [8.22, 9.185, 0.959], [8.164, 10.53, 7.873], [3.45, 1.17, 8.236], [8.981, 7.68, 7.11], [9.437, 5.061, 0.211], [3.432, 4.995, 1.589], [1.1, 9.445, 10.59], [9.678, 9.668, 9.606], [6.341, 7.394, 0.954], [0.84, 4.004, 9.494], [3.855, 6.01, 8.813], [8.504, 0.214, 5.101], [6.141, 9.959, 10.2], [2.699, 6.741, 3.419], [10.098, 5.319, 7.467], [4.711, 3.984, 7.625], [3.496, 8.198, 10.663], [2.447, 2.825, 2.425], [6.265, 7.454, 8.155], [5.634, 5.226, 3.741], [5.053, 3.025, 2.026], [8.747, 7.135, 9.825], [4.781, 6.136, 6.385], [0.123, 0.871, 4.12], [5.387, 0.559, 5.394], [1.618, 8.832, 2.407], [4.512, 2.741, 4.344], [0.689, 1.133, 9.001], [6.337, 1.49, 8.291], [1.94, 6.295, 7.08], [7.023, 9.932, 3.172], [7.651, 2.273, 6.098], [10.332, 6.393, 4.681], [2.937, 4.649, 4.87], [7.316, 7.177, 5.249], [5.123, 7.956, 4.175], [8.063, 2.401, 0.521], [10.234, 2.902, 3.235], [7.955, 5.122, 2.245], [2.143, 3.393, 7.221], [1.475, 0.27, 6.553], [4.14, 9.109, 2.208], [7.044, 9.384, 5.962], [7.752, 2.297, 3.318], [8.385, 4.402, 4.915], [10.7, 9.317, 6.61], [2.32, 0.556, 1.72], [6.428, 4.755, 9.864], [2.832, 2.77, 10.557], [7.214, 5.009, 7.213], [2.528, 9.318, 8.242], [8.154, 7.411, 3.075], [0.416, 7.64, 8.599], [2.614, 10.386, 4.434], [3.669, 0.069, 10.686], [0.253, 2.793, 0.943], [5.259, 10.122, 7.588], [8.66, 3.141, 8.576], [3.664, 8.778, 5.954]], "Ta": [[8.089, 8.959, 4.346], [3.324, 8.43, 3.911], [0.741, 10.061, 5.038], [7.427, 5.731, 4.029], [1.88, 2.523, 8.866], [10.062, 9.478, 0.632], [3.892, 1.783, 1.121], [0.792, 1.659, 2.36], [3.223, 4.921, 6.693], [7.026, 0.493, 6.653], [5.002, 0.344, 9.241], [5.69, 5.522, 8.293], [8.803, 3.994, 6.934], [4.014, 4.314, 3.283], [9.165, 1.991, 4.656], [2.674, 9.477, 0.92]], "Zr": [[2.472, 7.404, 9.111], [9.161, 3.592, 1.599], [10.447, 5.862, 9.456], [0.651, 9.998, 8.415], [1.7, 4.484, 0.76], [5.509, 8.005, 6.208], [5.88, 1.547, 3.587], [6.126, 9.302, 1.332], [3.511, 10.755, 6.441], [8.057, 8.555, 8.495], [7.036, 2.858, 9.769], [8.241, 6.833, 0.989], [0.044, 7.164, 6.436], [0.589, 7.007, 3.112]]}}, "run_times": ["melt and quench on the learned potential PET-MAD-S 1.6 (with VASP's single points, to correct its pressure), 2 runs (102 atoms): 3,907 to 4,994 s each on 4 vCPUs (AMD EPYC, Intel Xeon).", "r²SCAN+rVV10 relaxation in VASP, 6 runs (98 to 102 atoms): 321 to 2,606 s each on 16 vCPUs (AMD EPYC, Intel Xeon).", "r²SCAN response to a field in VASP, 4 runs (98 to 102 atoms): 997 to 2,862 s each on 16 vCPUs (AMD EPYC, Intel Xeon).", "r²SCAN+rVV10 force constants in VASP, 4 runs (98 to 102 atoms): 466 to 804 s each on 16 vCPUs (AMD EPYC).", "r²SCAN+rVV10 elastic constants in VASP, 6 runs (98 to 102 atoms): 708 to 1,314 s each on 16 vCPUs (AMD EPYC, Intel Xeon).", "HSE06 levels in VASP, 4 runs (98 to 102 atoms): 183 to 381 s each on 16 vCPUs (AMD EPYC, Intel Xeon).", "r²SCAN optical spectrum in VASP, 4 runs (98 to 102 atoms): 472 to 1,409 s each on 16 vCPUs (AMD EPYC, Intel Xeon).", "melt and quench on the learned potential PET-MAD-S 1.6, 4 runs (98 to 102 atoms): 4,471 to 7,698 s each on 4 vCPUs (AMD EPYC, Intel Xeon)."]}